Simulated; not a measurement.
{"property": "hyperfine couplings of a paramagnetic defect, as ESR and ENDOR would see them", "host": "4H-SiC", "formula": "SiC", "defect": "Sc on a site of Si next to Sc on a site of Si", "symbol": "Sc_Si–Sc_Si", "charge": -1, "spin_S": "1/2", "lies_on": "the quasi-cubic site of Si and the quasi-cubic site of Si", "method": "Every coupling is calculated by DFT, and not measured, in the plane-wave PAW program VASP 6.6.1 (a patched build), with the tensors as in Szász, Hornos, Marsman and Gali (Phys. Rev. B 88, 075202). Each is under its method's name: the screened hybrid HSE06; DD-PBE0, an unscreened hybrid with a share of 1/ε∞ = 0.151 of exact exchange (with ε∞ from r²SCAN in our DFT code); the meta-GGA r²SCAN; or the GGA PBEsol. With less exact exchange a trapped carrier tends to spread further. The cell has 160 sites, on r²SCAN's lattice from our DFT code, with the Γ point alone, a cutoff of 400 eV and the PAW files C, Sc_sv and Si_GW. The starting structure and the spin came from an earlier search over sites, shapes and spins, in r²SCAN and HSE06 in our DFT code. HSE06 relaxed it at that spin, aiming at forces under 0.05 eV/Å. Each method was then made self-consistent at that one structure and spin, from HSE06's orbitals. To show the one k-point's error, which is probably smaller in the hybrids, PBEsol was also run on a 2×2×2 Monkhorst–Pack mesh. The contact term includes VASP's perturbative term for the core's polarisation at C and Sc, which VASP finds with a GGA's potential in every method. It leaves out the frozen core's polarisation at Si. The calculation is scalar-relativistic, with no spin–orbit coupling, and so has no g shift and no orbital term. It has no vibrations either. Nuclear spins, moments and abundances are from EasySpin's table, after Stone (IAEA INDC(NDS)-0658 and 0650).", "lab_check": "For nuclei other than transition-metal guests' own, the method passed its check against 73 measured couplings of 45 centres: HSE06's median error in a coupling's size was 7%, with 65 within 30%. DD-PBE0's was 7%, r²SCAN's 10% and PBEsol's 19%. HSE06's median error in 16 measured quadrupole couplings' sizes was 8%, and 58 of 71 centres had the point group of their source's model. Signs weren't checked, and many of the measured values were read from abstracts or from others' tables. Another 8 measured centres have no finished calculation.", "known_error": "In tests in HSE06 on a few centres, the largest coupling of the atom with the most spin changed by up to 7% in a cell twice as large (5 centres, in SiC, AlN, Si₃N₄ and HfO₂), by up to 3% with a higher cutoff and finer grids (9 centres), and by under 1% when relaxed further (10). In the first two of those tests, weaker couplings changed by up to 11% and 6%. All of those were at the Γ point. For five more centres in smaller cells of InGaZnO₄, In₂O₃ and ZnO, three of them at a mean-value point, the higher cutoff and finer grids changed none by over 4%. In narrower gaps the spin reaches further, and the errors are larger: for Se⁺ in Si, in PBEsol, 512 sites on a mesh changed the nearest Si's coupling by about 20%, and a weaker one by over a factor of two. Each PAW file was tested on a few small radicals or free ions, against all-electron X2C in PySCF in the same functional, with the coupling's operator by our own code. Each isotope below has VASP's error in a for the worst test with s-like spin, and for the worst with pure p or d spin, whose a comes from polarisation alone, where there was such a test. Those errors are percentages of the all-electron HSE06 value, and a positive one lies on the side away from zero. With p or d spin, much of r²SCAN's and PBEsol's difference from HSE06 in a is this error in the core's treatment, so b and the atoms' spins compare the functionals more fairly. The field gradients weren't tested in that way. Quadrupole couplings of B, Zn, Ga, Ge and In may be somewhat off. Searching 61 defects again, with three times the random moves, found a lower state at 7 of their 183 stable charges (4%).", "definitions": "Couplings are for H = S·A·I, with the state's whole spin S, and include the sign of the isotope's magnetic moment. The isotropic part a is the contact term. The axial part b is half of the dipolar principal value of largest size, so an axial tensor has a + 2b along its axis and a − b across it. At g = 2, 28.0 MHz splits a line by 1 mT. Vzz is the electric field gradient's principal value of largest size, and η is |Vxx − Vyy|/|Vzz|. In the methods other than HSE06, b and Vzz are from the principal values whose axes lie nearest to HSE06's. An atom's spin is the net spin, in electrons, of all the space that is nearer to it than to any other atom, so a vacancy's is shared among its neighbours. The parts by angular momentum are those within its PAW sphere, which misses much of a diffuse orbital and can take in some of a neighbour's. Places are in Å from the defect's middle. They and the axes are in the Cartesian frame of the primitive cell below. A small v is a vacancy.", "structure_in_HSE06": {"in_words": "One Sc lies on a 4-fold site of Si, with 4 C at 2.09 to 2.14 Å. One Sc lies on a 4-fold site of Si, with 4 C at 2.09 to 2.13 Å. Those two atoms are 3.11 Å apart.", "atoms_as_element_x_y_z_spin": ["Sc 0.79 1.34 -0.01 0.08", "Sc -0.79 -1.34 0.01 0.04", "C 1.04 -0.60 -0.75 0.59", "C -0.73 -3.33 -0.64 0.01", "C -2.48 -0.31 -0.65 0.01", "C -0.94 2.35 -0.64 0.05", "C 2.54 2.33 -0.63 0.00", "C -0.72 -1.32 2.14 0.00", "C 0.81 1.34 2.13 0.00"]}, "spin_on_all_atoms_by_element": {"HSE06": {"C": 0.86, "Sc": 0.12, "Si": 0.02}, "DD-PBE0": {"C": 0.85, "Sc": 0.12, "Si": 0.03}, "r²SCAN": {"C": 0.86, "Sc": 0.13, "Si": 0.02}, "PBEsol": {"C": 0.83, "Sc": 0.12, "Si": 0.05}, "PBEsol on the mesh": {"C": 0.83, "Sc": 0.12, "Si": 0.05}}, "isotopes": {"⁴⁵Sc": {"I": "7/2", "γ/2π_MHz/T": 10.359, "Q_barn": -0.22, "natural_abundance_percent": 100.0, "tests_on_radicals": {"with pure d spin": {"all_electron_a_in_HSE06_MHz": -230, "VASP's_error_percent": {"HSE06": 3, "r²SCAN": -24, "PBEsol": 4}}, "with s-like spin": {"all_electron_a_in_HSE06_MHz": 1569, "VASP's_error_percent": {"HSE06": -4, "r²SCAN": 1, "PBEsol": -4}}, "VASP's_error_in_b_in_HSE06_percent": 13}}, "¹³C": {"I": "1/2", "γ/2π_MHz/T": 10.708, "natural_abundance_percent": 1.07, "tests_on_radicals": {"with s-like spin": {"all_electron_a_in_HSE06_MHz": 288, "VASP's_error_percent": {"HSE06": 1, "r²SCAN": 9, "PBEsol": 5}}, "with pure p spin": {"all_electron_a_in_HSE06_MHz": 83.2, "VASP's_error_percent": {"HSE06": 5, "r²SCAN": 40, "PBEsol": 19}}, "VASP's_error_in_b_in_HSE06_percent": 3}}, "²⁹Si": {"I": "1/2", "γ/2π_MHz/T": -8.465, "natural_abundance_percent": 4.6832, "tests_on_radicals": {"with s-like spin": {"all_electron_a_in_HSE06_MHz": -416, "VASP's_error_percent": {"HSE06": 1, "r²SCAN": -5, "PBEsol": 2}}, "with pure p spin": {"all_electron_a_in_HSE06_MHz": -145, "VASP's_error_percent": {"HSE06": 3, "r²SCAN": -15, "PBEsol": 8}}, "VASP's_error_in_b_in_HSE06_percent": -1}}}, "about_the_shells": "No symmetry was imposed on the runs. The approximate point group has those of the crystal's operations that keep the nearby atoms within 0.07 Å (0.2 Å in a flexible network, if its bonds match), and the main spins and their couplings within 15%, in HSE06 or on a mesh if one was run. Spins and tensors are averaged over it, since the supercell and its k-point often have less symmetry than the defect. Where they split like nuclei by more than that, the group found is too low. A shell is the nuclei of one element that lie about as far from the defect's middle and whose principal values match within about 5% of the largest, by symmetry or by chance. Its values are their mean, and its place, neighbours and axis are those of one of them. Only the defect's own atoms, those with the most spin and the most strongly coupled are given, and none that lies nearly as close to the defect's image in the next cell. The values are for one frozen structure, whose spin can be gathered on fewer atoms than ESR finds. A real centre that hops or tunnels between like distortions shows their average, and one on another of the host's sites may differ.", "approximate_point_group": "C1", "shells": [{"nucleus": "⁴⁵Sc", "count": 1, "role": "the defect's own", "place_Å": "0.79 1.34 -0.01", "from_the_nearest_atom_with_the_most_spin_Å": 2.09, "neighbours": "4 C at 2.09 to 2.14 Å", "spin_on_each_atom": {"HSE06": 0.082, "DD-PBE0": 0.083, "r²SCAN": 0.085, "PBEsol": 0.077, "PBEsol on the mesh": 0.073}, "spin_in_its_sphere_in_HSE06": {"s": 0.003, "p": 0.026, "d": 0.086}, "isotropic_a_MHz": {"PBEsol": -8.33, "PBEsol on the mesh": 6.29}, "core's_part_of_a_in_HSE06_MHz": -13.0, "axial_b_MHz": {"PBEsol": 23.7, "PBEsol on the mesh": 15.8}, "principal_values_in_HSE06_MHz": [88.9, 7.52, 0.08], "axis_of_b_in_HSE06": "-0.40 0.86 0.31", "quadrupole_coupling_eQVzz/h_MHz": {"HSE06": -12.8, "DD-PBE0": -12.3, "r²SCAN": -11.8, "PBEsol": -8.53, "PBEsol on the mesh": -7.48}, "η_in_HSE06": 0.63}, {"nucleus": "⁴⁵Sc", "count": 1, "role": "the defect's own", "place_Å": "-0.79 -1.34 0.01", "from_the_nearest_atom_with_the_most_spin_Å": 2.12, "neighbours": "4 C at 2.09 to 2.13 Å", "spin_on_each_atom": {"HSE06": 0.043, "DD-PBE0": 0.041, "r²SCAN": 0.041, "PBEsol": 0.048, "PBEsol on the mesh": 0.049}, "spin_in_its_sphere_in_HSE06": {"s": 0.002, "p": 0.011, "d": 0.043}, "isotropic_a_MHz": {"HSE06": 20.2, "r²SCAN": 20.2, "PBEsol": -2.83, "PBEsol on the mesh": -7.48}, "core's_part_of_a_in_HSE06_MHz": -6.02, "axial_b_MHz": {"HSE06": 14.5, "DD-PBE0": 13.0, "r²SCAN": 13.8, "PBEsol": 6.02, "PBEsol on the mesh": 8.42}, "principal_values_in_HSE06_MHz": [49.1, 6.46, 5.0], "axis_of_b_in_HSE06": "0.90 0.03 -0.43", "quadrupole_coupling_eQVzz/h_MHz": {"HSE06": -12.2, "DD-PBE0": -11.8, "r²SCAN": -11.8, "PBEsol": -11.6, "PBEsol on the mesh": -11.4}, "η_in_HSE06": 0.97}, {"nucleus": "¹³C", "count": 1, "role": "the one with the most spin in HSE06", "place_Å": "1.04 -0.60 -0.75", "neighbours": "2 Si at 1.81 to 1.82 Å and 2 Sc at 2.09 to 2.12 Å", "spin_on_each_atom": {"HSE06": 0.588, "DD-PBE0": 0.527, "r²SCAN": 0.542, "PBEsol": 0.321, "PBEsol on the mesh": 0.319}, "spin_in_its_sphere_in_HSE06": {"s": 0.016, "p": 0.309}, "isotropic_a_MHz": {"HSE06": 40.1, "DD-PBE0": 33.1, "r²SCAN": 77.1, "PBEsol": 18.7, "PBEsol on the mesh": 18.9}, "core's_part_of_a_in_HSE06_MHz": -62.2, "axial_b_MHz": {"HSE06": 54.1, "DD-PBE0": 49.0, "r²SCAN": 52.0, "PBEsol": 29.3, "PBEsol on the mesh": 29.0}, "principal_values_in_HSE06_MHz": [148, -15.1, -13.1], "axis_of_b_in_HSE06": "0.36 0.93 0.08"}, {"nucleus": "²⁹Si", "count": 2, "place_Å": "2.46 -1.36 0.08", "from_the_nearest_atom_with_the_most_spin_Å": 1.81, "neighbours": "4 C at 1.81 to 1.89 Å", "spin_on_each_atom": {"HSE06": 0.002, "DD-PBE0": 0.004, "r²SCAN": -0.001, "PBEsol": 0.007, "PBEsol on the mesh": 0.007}, "spin_in_its_sphere_in_HSE06": {"s": -0.003, "p": -0.009, "d": 0.011}, "isotropic_a_MHz": {"HSE06": 29.4, "DD-PBE0": 25.2, "r²SCAN": 25.5, "PBEsol": 13.1, "PBEsol on the mesh": 13.1}, "axial_b_MHz": {"HSE06": 0.41, "DD-PBE0": 0.37, "r²SCAN": 0.47, "PBEsol": 0.18, "PBEsol on the mesh": 0.18}, "principal_values_in_HSE06_MHz": [30.2, 29.2, 28.6], "axis_of_b_in_HSE06": "0.95 0.10 0.28"}, {"nucleus": "¹³C", "count": 1, "place_Å": "2.36 -3.12 -0.57", "from_the_nearest_atom_with_the_most_spin_Å": 2.85, "neighbours": "4 Si at 1.87 to 1.90 Å", "spin_on_each_atom": {"HSE06": 0.063, "DD-PBE0": 0.066, "r²SCAN": 0.064, "PBEsol": 0.061, "PBEsol on the mesh": 0.057}, "spin_in_its_sphere_in_HSE06": {"s": 0.003, "p": 0.038}, "isotropic_a_MHz": {"HSE06": 15.5, "DD-PBE0": 12.2, "r²SCAN": 17.4, "PBEsol": 5.09, "PBEsol on the mesh": 6.58}, "core's_part_of_a_in_HSE06_MHz": -7.69, "axial_b_MHz": {"HSE06": 7.18, "DD-PBE0": 7.6, "r²SCAN": 7.5, "PBEsol": 6.91, "PBEsol on the mesh": 6.33}, "principal_values_in_HSE06_MHz": [29.9, 8.38, 8.32], "axis_of_b_in_HSE06": "-0.39 0.92 0.03"}, {"nucleus": "¹³C", "count": 1, "place_Å": "3.95 -0.43 -0.56", "from_the_nearest_atom_with_the_most_spin_Å": 2.92, "neighbours": "4 Si at 1.87 to 1.90 Å", "spin_on_each_atom": {"HSE06": 0.026, "DD-PBE0": 0.025, "r²SCAN": 0.026, "PBEsol": 0.018, "PBEsol on the mesh": 0.021}, "spin_in_its_sphere_in_HSE06": {"s": 0.002, "p": 0.015}, "isotropic_a_MHz": {"HSE06": 11.2, "DD-PBE0": 9.82, "r²SCAN": 11.6, "PBEsol": 6.8, "PBEsol on the mesh": 4.93}, "core's_part_of_a_in_HSE06_MHz": -2.91, "axial_b_MHz": {"HSE06": 3.1, "DD-PBE0": 2.99, "r²SCAN": 3.11, "PBEsol": 2.05, "PBEsol on the mesh": 2.34}, "principal_values_in_HSE06_MHz": [17.4, 8.17, 8.08], "axis_of_b_in_HSE06": "0.98 0.19 -0.03"}, {"nucleus": "¹³C", "count": 1, "place_Å": "-0.74 -1.34 -3.07", "from_the_nearest_atom_with_the_most_spin_Å": 3.02, "neighbours": "4 Si at 1.89 to 1.92 Å", "spin_on_each_atom": {"HSE06": 0.033, "DD-PBE0": 0.033, "r²SCAN": 0.033, "PBEsol": 0.026, "PBEsol on the mesh": 0.029}, "spin_in_its_sphere_in_HSE06": {"s": 0.002, "p": 0.019}, "isotropic_a_MHz": {"PBEsol": 5.33, "PBEsol on the mesh": 2.7}, "core's_part_of_a_in_HSE06_MHz": -3.82, "axial_b_MHz": {"HSE06": 3.82, "DD-PBE0": 3.79, "r²SCAN": 3.91, "PBEsol": 2.93, "PBEsol on the mesh": 2.84}, "principal_values_in_HSE06_MHz": [16.9, 5.52, 5.32], "axis_of_b_in_HSE06": "0.75 0.27 0.60"}, {"nucleus": "¹³C", "count": 1, "place_Å": "0.82 1.35 -3.06", "from_the_nearest_atom_with_the_most_spin_Å": 3.04, "neighbours": "4 Si at 1.89 to 1.92 Å", "spin_on_each_atom": {"HSE06": 0.037, "DD-PBE0": 0.04, "r²SCAN": 0.04, "PBEsol": 0.042, "PBEsol on the mesh": 0.038}, "spin_in_its_sphere_in_HSE06": {"s": 0.002, "p": 0.022}, "isotropic_a_MHz": {"PBEsol": 1.67, "PBEsol on the mesh": 5.02}, "core's_part_of_a_in_HSE06_MHz": -4.59, "axial_b_MHz": {"HSE06": 4.28, "DD-PBE0": 4.55, "r²SCAN": 4.56, "PBEsol": 4.55, "PBEsol on the mesh": 3.32}, "principal_values_in_HSE06_MHz": [15.1, 2.48, 2.03], "axis_of_b_in_HSE06": "-0.21 0.88 -0.42"}], "agreement_between_methods": {"about": "Each is against HSE06. The overlap is 1 − Σ|s − s′|/Σ(|s| + |s′|) over all atoms, and is 1 where their spins are the same. The counts and the mean are over the shells above that have a principal value of 5 MHz or more in HSE06, and the mean is of the changes' sizes, in the principal value whose axis lies nearest to that of HSE06's largest.", "DD-PBE0": {"overlap_of_the_atoms'_spins": 0.94, "shells_with_the_same_sign_of_a": "8 of 8", "same_strongest_shell": true, "mean_change_in_the_largest_principal_value_percent": 14}, "r²SCAN": {"overlap_of_the_atoms'_spins": 0.94, "shells_with_the_same_sign_of_a": "8 of 8", "same_strongest_shell": true, "mean_change_in_the_largest_principal_value_percent": 10}, "PBEsol": {"overlap_of_the_atoms'_spins": 0.71, "shells_with_the_same_sign_of_a": "6 of 8", "same_strongest_shell": true, "mean_change_in_the_largest_principal_value_percent": 47}}, "host_crystal": {"space_group": "P6_3mc", "primitive_cell_Å": ["3.0779 0.0000 0.0000", "-1.5390 2.6655 0.0000", "0.0000 0.0000 10.0772"], "supercell_matrix": [[0, 4, 0], [2, -1, -1], [-5, -2, 0]], "nearest_image_Å": 12.3}, "run_times": ["a rough start in PBEsol or PBEsol+U, an HSE06 relaxation, and the couplings in HSE06 and then in the three other methods, and in PBEsol on a mesh, in VASP (160 atoms): 3,950 s on 16 vCPUs (AMD EPYC)."]}